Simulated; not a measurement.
{"formula": "Cu2CdGeTe2Se2", "space_group": "C2", "property": "point defect", "of": {"defect": "Mg on Cu's site"}, "method": {"name": "r²SCAN+rVV10 supercell at one k-point, searched from several starting structures in PBEsol, corrected for its size, and set against HSE06's band edges", "program": "VASP 6.6.1, with our DFT code for the band edges and the permittivity, and pydefect 0.10.1 for the correction"}, "notes": ["Charges from +1 to −1 were calculated, in a supercell of 48 atoms whose images lie 11.0 Å apart. There, at one mean-value k-point, away from Γ, VASP relaxed eight defect structures with PBEsol, and then, with r²SCAN+rVV10, the best at each charge that the defect held. A relaxation stops, often at its first step in the second functional, once it is predicted to gain under 4 meV more in the first or 8 meV in the second, and that gain is counted. One that runs out of steps may have up to 50 meV left. The size correction (after Kumagai and Oba) uses a static permittivity of 12.5 to 13.6 by axis, from our DFT code's perturbation theory with r²SCAN. That functional gives this crystal a direct gap of only 0.20 eV, so the permittivity is a rough one, from a coarse k-mesh that avoids the points of high symmetry.", "The remaining notes are on the crystal's structure and ground state.", "The ground state's two gaps alone don't show whether spin–orbit coupling has inverted the bands.", "r²SCAN+rVV10 puts Cu's and Ag's filled d levels too high, so such a compound's gap is typically 0.6 to 1.1 eV too narrow, and can close."], "caution": "Some of these results are doubtful; see the notes after them.", "values": {"host_band_gap_eV": 0.79, "stable_charges": [1, 0], "transition_levels": [{"charges": "+1/0", "above_valence_band_eV": 0.78, "below_conduction_band_eV": 0.01, "kind": "shallow donor"}], "formation_energy_with_fermi_level_at_valence_band_top_eV": {"+1": 0.4, "0": 1.17}, "formation_energy_with_fermi_level_in_mid_gap_eV": 0.79, "growth_for_these_energies": {"favours_the_defect": "most", "chemical_potentials_from_elements_at_0_K_eV": {"Mg": -2.46, "Cu": -0.13}, "in_equilibrium_with": ["the phases into which the crystal would decompose, in its place", "elemental Ge", "solid GeTe from Alexandria", "solid Cu₅Ge₂Se₇ (structure by analogy)", "solid Cu₃GeTe₄ (structure by analogy)", "solid Mg₂GeSe₄ from the Materials Project"]}}, "structure": {"cell": {"a": 12.835, "b": 5.953, "c": 5.943, "beta": 116.65}, "sites": [["Cu", "4c", 0.2498, 0, 0.2764], ["Cd", "2a", 0, 0.4912, 0], ["Ge", "2b", 0, 0.0285, 0.5], ["Te", "4c", 0.1401, 0.7749, 0.8708], ["Se", "4c", 0.1336, 0.2421, 0.3976]], "relaxed_in": "r²SCAN+rVV10", "starting_structure": "a calculated one from the Open Quantum Materials Database"}, "ground_state": {"method": "r²SCAN+rVV10", "program": "our DFT code", "energy_above_hull_meV_per_atom": 21, "magnetic_order": "none"}, "notes_on_the_results": {"notes": ["Aligned by the mean electrostatic potential, HSE06's valence-band top lies 0.45 eV below r²SCAN+rVV10's, and its conduction-band bottom 0.15 eV above r²SCAN+rVV10's, whose gap is 0.19 eV with the supercell's settings. These values leave out spin–orbit coupling, which narrows the ground state's gap by 0.07 eV. Unless it is said below, a deep level stays put while those edges move, so its depth changes by that edge's shift.", "The level (+1/0) is shallow: no deeper state of its electron was found by a search that began in PBEsol, and a hydrogen-like model with a calculated band mass of 0.09 free-electron masses binds it by under 0.01 eV.", "At a charge of +1, it has 2 Se at 2.54 Å and 2 Te at 2.74 Å, where Cu had 2 Se at 2.40 Å and 2 Te at 2.56 Å.", "These energies put the crystal 21 meV per atom above its competing phases of other formulas, which is within the functional's error, so it is taken as level with them, which narrows the chemical potentials' range or fixes them.", "At a charge of −1 the extra electrons spread widely from each of the search's usual starting structures that settled in PBEsol, whose conduction band lies too low. So three distorted starting structures were relaxed again at a k-point where that band lies 0.06 eV higher. None gave a settled structure with those electrons localised in the gap. A DX centre isn't ruled out.", "With the Fermi level at the valence-band top, the formation energy is 3.20 eV at a charge of −1. By these runs that charge is never stable, and in a larger cell the defect may not keep it.", "With so narrow a gap in r²SCAN the bands are far from parabolic, so the band mass is rough, and so is a shallow level's depth. Only the nearest neighbours are listed, so longer bonds may be left out."], "on_the_method": {"known_error": "Twenty donors' levels were 0.15 eV from measured ones on average, but the seven deeper than 0.1 eV were 0.4 off and the worst 1.4; formation energies were 0.5 eV off for Schottky and Frenkel pairs, nearly all in halides, and a like calculation of neutral oxygen vacancies was 0.8 eV off."}}, "run_times": {"this_property": ["Our DFT code, r²SCAN single point, 2 runs (8 atoms): 12 s (48 k-points) and 20 s (200 k-points) on 4 vCPUs (AMD EPYC).", "Our DFT code, r²SCAN single point with band energies (8 atoms, 135 k-points, bands at 179 k-points): 12 s on 16 vCPUs (Intel Xeon).", "Our DFT code, r²SCAN single point with band energies (8 atoms, 135 k-points, bands at 5 k-points): 14 s on 4 vCPUs (AMD EPYC).", "Our DFT code, HSE06 single point with band energies, 2 runs (8 atoms, 75 k-points): 2.1 min (bands at 1 k-point) and 2.5 min (bands at 5 k-points) on 16 vCPUs (AMD EPYC).", "Our DFT code, HSE06 single point (8 atoms, 75 k-points): 99 s on 16 vCPUs (AMD EPYC).", "Our DFT code, r²SCAN single point with band energies (8 atoms, 5×5×5 k-mesh, bands at 4 k-points): 20 s on 4 vCPUs (AMD EPYC).", "Our DFT code, r²SCAN DFPT permittivity and Born charges with their ground state (8 atoms, 42 k-points): 3.2 min on 16 vCPUs (AMD EPYC).", "Our DFT code, r²SCAN DFPT Γ-point phonons with their ground state (8 atoms, 42 k-points): 15 min on 16 vCPUs (AMD EPYC).", "pydefect, finite-size charge corrections, 8 runs: 2 to 3 s each on 4 vCPUs (AMD EPYC), summing to 18 s.", "Its runs, timed or not, include those on the perfect crystal, and any on an element, but not those behind its hull of competing phases."]}}